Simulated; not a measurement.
{"formula": "BaMg6In6", "space_group": "Immm", "property": "plasma frequency and Fermi velocity", "method": {"name": "r²SCAN", "program": "The DFT code and BoltzTraP2 26.3.1", "known_error": "In our tests on 28 metals, its plasma frequencies missed the measured ones by 13% in the median and were mostly too high, most of all in the magnets Fe and FeSn, at 1.7 and 2.6 times the measured."}, "notes": ["BoltzTraP2 interpolated the bands from 2178 irreducible k-points. The sums over the Fermi surface are at 300 K, without spin–orbit coupling. The plasma frequency is Drude's, unscreened. All electrons are taken to have one mean free path λ, which isn't calculated. Correlations that make electrons heavier are left out."], "structure": {"cell": {"a": 6.244, "b": 9.969, "c": 10.476}, "sites": [["Ba", "2a", 0, 0, 0], ["Mg", "4h", 0, 0.2635, 0.5], ["Mg", "8k", 0.25, 0.25, 0.25], ["In", "4g", 0, 0.3525, 0], ["In", "4i", 0, 0, 0.3493], ["In", "4j", 0.5, 0, 0.1909]], "relaxed_in": "r²SCAN", "starting_structure": "a calculated one from the Alexandria database"}, "values": {"plasma_frequency_eV": 4.52, "rms_fermi_velocity_1e5_m_per_s": 7.72, "resistivity_times_mean_free_path_1e-16_ohm_m2": 19.8, "lowest_plasma_frequency_eV": 3.94, "highest_plasma_frequency_eV": 5.0, "resistivity_times_mean_free_path_along_best_axis_1e-16_ohm_m2": 16.1, "resistivity_times_mean_free_path_along_worst_axis_1e-16_ohm_m2": 25.8}, "ground_state": {"method": "r²SCAN", "program": "dft", "energy_above_hull_meV_per_atom": 30, "magnetic_order": "none"}, "notes_on_the_results": {"notes": ["The plasma frequency is 5.00 eV along a, 4.54 along c and 3.94 along b, with a root mean square of 4.52. On their own k-mesh, these sums have 0.33 states per eV and atom at the Fermi level.", "The resistivity times λ is 16.1 × 10⁻¹⁶ Ω m² along a, 19.7 along c and 25.8 along b, with a harmonic mean of 19.8."]}, "run_times": {"this_property": ["r²SCAN single point with band energies, 10 runs (13 atoms, 160 k-points): from 12 s (bands at 51 k-points) to 48 s (bands at 1,089 k-points) on 16 vCPUs (AMD EPYC), summing to 4.5 min.", "BoltzTraP2, band interpolation and Boltzmann transport, 5 runs (13 atoms, 8 bands): from 6 s (51 irreducible k-points) to 35 s (2,178 irreducible k-points) on 4 vCPUs (AMD EPYC), summing to 69 s.", "Together these used 77 vCPU-minutes."]}}